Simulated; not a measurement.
{"pair": "Te–Re", "atomic_numbers": [52, 75], "series": ["Short-range repulsion between Te and another atom", "Short-range repulsion between Re and another atom"], "about": "The energy of two neutral atoms as they're pushed together, over that of the separate atoms in the same method. It sets how an ion scatters and slows in plasma etching, sputtering and implantation. Each value is that of the lowest electronic state found with the nuclei at rest. A real collision can be too fast to stay in that state, and can eject electrons, and in a solid the neighbours change the last few eV.", "method": "All-electron calculations in PySCF, spin-unrestricted, with scalar relativity (spin-free X2C), Gaussian nuclei, density fitting and no spin–orbit coupling. The basis is Dyall's uncontracted all-electron triple-zeta one, to which we added even-tempered diffuse functions, and d and f functions in its gaps. It has no counterpoise correction. Of the functionals, r²SCAN is the main one, and only ωB97M-V has a term for dispersion.", "search": "At each distance r²SCAN searched the spins and the numbers of filled σ, π, δ and φ orbitals, in the like double-zeta basis, with real orbitals and the symmetry C2v. It moved one electron at a time, tried the neighbouring distances' configurations and orbitals, and tried opposite spins on the two atoms. The other methods ranked up to twelve of its configurations within 2 eV of its lowest, in that basis. Its own lowest few and each of theirs were then run in the triple-zeta basis, where each method gives its lowest. They all start from r²SCAN's orbitals, so they can miss a state that it puts higher or lacks, as where Hartree–Fock would part the two spins further, or slide into another of the same symmetry. No solution's stability was tested, so one may be a saddle point, and too high. For each free atom, up to eight within 2 eV were run in every method. A d-block atom was also run from every high-spin filling of its s and d orbitals, and of their hybrids. Under about 100 eV, Hartree–Fock then made a like search of its own for the pair, and gives the lower of its two results. MP2 and CCSD(T) weren't run on that search's states.", "correlated_methods": "CCSD(T) is unrestricted MP2 in the triple-zeta basis, plus the difference between CCSD(T) and MP2 in the double-zeta one, without its highest empty orbitals. For the pair it's the lowest over the configurations that are lowest in r²SCAN, ωB97M-V or MP2. A run with an amplitude over 0.6 has broken down, and isn't counted, for the pair or for an atom. CCSD(T) also needs the same Hartree–Fock determinant in both bases. So under 100 eV it isn't given where a jump in the difference between their MP2 correlation energies suggests otherwise, as at about 0.2% of points. MP2 and CCSD(T) correlate the outer 43 of the 127 electrons, and are given only at distances where a gap still lies between those and the rest. In MP2 tests of four heavy pairs that freeze shallow shells, that raised the repulsion by up to 4% at 20 to 110 eV, and by up to 16% at a few eV.", "formulas": "ZBL, Kr–C and Molière aren't calculations of this pair. They're the general screened Coulomb formulas that simulators of sputtering and implantation use, with the last two on Firsov's screening length, as in SDTrimSP's manual (Mutzke et al., report IPP 2019-02).", "numerical_checks": "A sample of 89 pairs was searched again, about twice as widely. Atoms with open d shells are the hardest to search, and there is one such atom in 39 of those pairs, and two in 14. Of the sample's 1845 distances, the second search was over 0.05 eV lower at 5 (at worst by 0.08 eV, for Mg–La at 2.2 Å, or 4% of its energy of 2.11 eV), and the first at 4 (at worst by 0.12 eV, for Br–Zr at 2 Å, or 7.1% of its energy of -1.67 eV). At 24 test geometries of 12 pairs, a much finer grid, exact integrals on the same density, and dropping fewer nearly dependent functions each moved r²SCAN's repulsion by at most 0.004 eV, and at most 0.7%.", "lab_check": "This sort of pair hasn't been checked against measurements, which we have only for pairs of noble gases. Pairs of noble gases missed our check against 26 curves of 14 pairs, which were fitted to the scattering of fast beams between 1954 and 1974, and mostly come from one review (Leonas, Sov. Phys. Usp. 15, 266 (1973)). At the middles of those curves, from 0.4 to 78 eV, r²SCAN's closest approach is off by a mean 5.4% (the mark was 5%, the signed mean is +3.7% and the worst 13%), CCSD(T)'s by 5.4% and the ZBL formula's by 9.7%. In its changes between pairs, of a mean 0.61 Å, r²SCAN is off by 21% (the mark was a third), with the right sign in 219 of the 222 over 0.1 Å.", "doubts": ["All the methods lack spin–orbit coupling, which is strong in Re. In rough tests of six pairs with W, Pt, Pb or Bi (smeared r²SCAN without spin, in the double-zeta basis), it raised the repulsion by 8 to 48% at 2 to 5 eV, and moved it by up to 5% near 35 eV, and by at most 0.6% over 200 eV. So the last few eV are probably too low, and the free atom's spin needn't be the real one's."], "free_atoms_in_r²SCAN": {"Te": {"spin": 2, "highest_filled_level_eV": -5.5}, "Re": {"spin": 5, "highest_filled_level_eV": -4.91}}, "energies_eV": [{"distance_Å": 0.4, "r²SCAN": 8436.7, "LDA": 8414.8, "PBE0": 8431.3, "ωB97M-V": 8436.4, "Hartree–Fock": 8446.9, "MP2": 8446.1, "CCSD(T)": 8446.8, "ZBL": 9350.2, "Kr–C": 8135.9, "Molière": 9867.2}, {"distance_Å": 0.45, "r²SCAN": 5842.9, "LDA": 5825.5, "PBE0": 5839.5, "ωB97M-V": 5843.7, "Hartree–Fock": 5852.5, "ZBL": 6584.0, "Kr–C": 5655.7, "Molière": 7125.6}, {"distance_Å": 0.5, "r²SCAN": 4182.1, "LDA": 4167.9, "PBE0": 4179.9, "ωB97M-V": 4183.5, "Hartree–Fock": 4191.8, "ZBL": 4742.9, "Kr–C": 4021.2, "Molière": 5223.2}, {"distance_Å": 0.6, "r²SCAN": 2300.0, "LDA": 2288.8, "PBE0": 2298.9, "ωB97M-V": 2301.7, "Hartree–Fock": 2311.3, "ZBL": 2594.6, "Kr–C": 2143.8, "Molière": 2897.4}, {"distance_Å": 0.7, "r²SCAN": 1319.5, "LDA": 1310.3, "PBE0": 1318.9, "ωB97M-V": 1321.2, "Hartree–Fock": 1330.7, "ZBL": 1496.4, "Kr–C": 1205.2, "Molière": 1656.2}, {"distance_Å": 0.8, "r²SCAN": 780.6, "LDA": 773.3, "PBE0": 780.4, "ωB97M-V": 782.1, "Hartree–Fock": 790.6, "ZBL": 897.9, "Kr–C": 703.4, "Molière": 966.9}, {"distance_Å": 0.9, "r²SCAN": 481.7, "LDA": 475.5, "PBE0": 481.6, "ωB97M-V": 482.9, "Hartree–Fock": 490.5, "ZBL": 556.2, "Kr–C": 421.8, "Molière": 573.5}, {"distance_Å": 1.0, "r²SCAN": 307.0, "LDA": 301.6, "PBE0": 307.0, "ωB97M-V": 308.1, "Hartree–Fock": 315.0, "ZBL": 353.9, "Kr–C": 257.9, "Molière": 344.5}, {"distance_Å": 1.1, "r²SCAN": 198.8, "LDA": 194.1, "PBE0": 198.9, "ωB97M-V": 199.9, "Hartree–Fock": 206.6, "MP2": 197.7, "CCSD(T)": 200.1, "ZBL": 230.5, "Kr–C": 160.0, "Molière": 209.0}, {"distance_Å": 1.2, "r²SCAN": 129.9, "LDA": 125.8, "PBE0": 130.1, "ωB97M-V": 131.0, "Hartree–Fock": 137.6, "MP2": 128.7, "CCSD(T)": 131.0, "ZBL": 153.4, "Kr–C": 100.3, "Molière": 127.9}, {"distance_Å": 1.3, "r²SCAN": 85.57, "LDA": 81.9, "PBE0": 85.83, "ωB97M-V": 86.8, "Hartree–Fock": 93.08, "MP2": 84.14, "CCSD(T)": 86.38, "ZBL": 104.0, "Kr–C": 63.49, "Molière": 78.76}, {"distance_Å": 1.4, "r²SCAN": 56.21, "LDA": 52.94, "PBE0": 56.48, "ωB97M-V": 57.35, "Hartree–Fock": 63.14, "MP2": 54.77, "CCSD(T)": 56.82, "ZBL": 71.82, "Kr–C": 40.46, "Molière": 48.81}, {"distance_Å": 1.5, "r²SCAN": 36.28, "LDA": 33.42, "PBE0": 36.52, "ωB97M-V": 37.26, "Hartree–Fock": 42.59, "MP2": 35.15, "CCSD(T)": 36.82, "ZBL": 50.35, "Kr–C": 25.93, "Molière": 30.4}, {"distance_Å": 1.6, "r²SCAN": 22.48, "LDA": 19.9, "PBE0": 22.73, "ωB97M-V": 23.4, "Hartree–Fock": 28.17, "MP2": 21.47, "CCSD(T)": 22.94, "ZBL": 35.81, "Kr–C": 16.7, "Molière": 19.02}, {"distance_Å": 1.8, "r²SCAN": 7.345, "LDA": 5.181, "PBE0": 7.59, "ωB97M-V": 8.091, "Hartree–Fock": 11.49, "MP2": 6.678, "CCSD(T)": 7.748, "ZBL": 18.76, "Kr–C": 7.012, "Molière": 7.531}, {"distance_Å": 2.0, "r²SCAN": 0.641, "LDA": -1.022, "PBE0": 0.897, "ωB97M-V": 1.359, "Hartree–Fock": 3.868, "MP2": 0.804, "CCSD(T)": 1.184, "ZBL": 10.22, "Kr–C": 2.982, "Molière": 3.019}, {"distance_Å": 2.2, "r²SCAN": -2.252, "LDA": -3.314, "PBE0": -1.915, "ωB97M-V": -1.142, "Hartree–Fock": 0.598, "MP2": -1.726, "CCSD(T)": -1.388, "ZBL": 5.724, "Kr–C": 1.281, "Molière": 1.222}, {"distance_Å": 2.4, "r²SCAN": -3.085, "LDA": -3.831, "PBE0": -2.738, "ωB97M-V": -1.956, "Hartree–Fock": -0.595, "MP2": -2.247, "CCSD(T)": -2.189, "ZBL": 3.276, "Kr–C": 0.555, "Molière": 0.499}], "closest_approach": {"about": "The turning point of a head-on collision with that energy in the centre-of-mass frame, by interpolating each method's energies.", "values": [{"energy_eV": 1, "distance_Å": {"r²SCAN": 1.983, "LDA": 1.912, "PBE0": 1.995, "ωB97M-V": 2.019, "Hartree–Fock": 2.162, "MP2": 1.99, "CCSD(T)": 2.01, "ZBL": 2.843, "Kr–C": 2.259, "Molière": 2.245}, "formulas'_errors_in_%_of_r²SCAN's_distance": {"ZBL": 43.3, "Kr–C": 13.9, "Molière": 13.2}, "of_the_methods_but_Hartree–Fock": {"spread_in_%_of_r²SCAN's_distance": 5.4, "against_ZBL": "all stop the atoms closer together"}}, {"energy_eV": 3, "distance_Å": {"r²SCAN": 1.909, "LDA": 1.852, "PBE0": 1.917, "ωB97M-V": 1.93, "Hartree–Fock": 2.038, "MP2": 1.904, "CCSD(T)": 1.924, "ZBL": 2.432, "Kr–C": 1.999, "Molière": 2.001}, "formulas'_errors_in_%_of_r²SCAN's_distance": {"ZBL": 27.4, "Kr–C": 4.7, "Molière": 4.8}, "of_the_methods_but_Hartree–Fock": {"spread_in_%_of_r²SCAN's_distance": 4.1, "against_ZBL": "all stop the atoms closer together"}}, {"energy_eV": 10, "distance_Å": {"r²SCAN": 1.751, "LDA": 1.714, "PBE0": 1.755, "ωB97M-V": 1.764, "Hartree–Fock": 1.828, "MP2": 1.736, "CCSD(T)": 1.757, "ZBL": 2.007, "Kr–C": 1.718, "Molière": 1.738}, "formulas'_errors_in_%_of_r²SCAN's_distance": {"ZBL": 14.7, "Kr–C": -1.9, "Molière": -0.7}, "of_the_methods_but_Hartree–Fock": {"spread_in_%_of_r²SCAN's_distance": 2.9, "against_ZBL": "all stop the atoms closer together"}}, {"energy_eV": 30, "distance_Å": {"r²SCAN": 1.541, "LDA": 1.522, "PBE0": 1.542, "ωB97M-V": 1.548, "Hartree–Fock": 1.585, "MP2": 1.533, "CCSD(T)": 1.544, "ZBL": 1.653, "Kr–C": 1.467, "Molière": 1.503}, "formulas'_errors_in_%_of_r²SCAN's_distance": {"ZBL": 7.3, "Kr–C": -4.8, "Molière": -2.5}, "of_the_methods_but_Hartree–Fock": {"spread_in_%_of_r²SCAN's_distance": 1.7, "against_ZBL": "all stop the atoms closer together"}}, {"energy_eV": 100, "distance_Å": {"r²SCAN": 1.263, "LDA": 1.254, "PBE0": 1.263, "ωB97M-V": 1.266, "Hartree–Fock": 1.282, "MP2": 1.259, "CCSD(T)": 1.265, "ZBL": 1.31, "Kr–C": 1.201, "Molière": 1.251}, "formulas'_errors_in_%_of_r²SCAN's_distance": {"ZBL": 3.8, "Kr–C": -4.9, "Molière": -1.0}, "of_the_methods_but_Hartree–Fock": {"spread_in_%_of_r²SCAN's_distance": 1.0, "against_ZBL": "all stop the atoms closer together"}}, {"energy_eV": 300, "distance_Å": {"r²SCAN": 1.005, "LDA": 1.001, "PBE0": 1.005, "ωB97M-V": 1.006, "Hartree–Fock": 1.011, "ZBL": 1.038, "Kr–C": 0.969, "Molière": 1.027}, "formulas'_errors_in_%_of_r²SCAN's_distance": {"ZBL": 3.3, "Kr–C": -3.6, "Molière": 2.2}, "of_the_methods_but_Hartree–Fock": {"spread_in_%_of_r²SCAN's_distance": 0.5, "against_ZBL": "all stop the atoms closer together"}}, {"energy_eV": 1000, "distance_Å": {"r²SCAN": 0.752, "LDA": 0.75, "PBE0": 0.752, "ωB97M-V": 0.752, "Hartree–Fock": 0.754, "ZBL": 0.778, "Kr–C": 0.734, "Molière": 0.794}, "formulas'_errors_in_%_of_r²SCAN's_distance": {"ZBL": 3.5, "Kr–C": -2.4, "Molière": 5.5}, "of_the_methods_but_Hartree–Fock": {"spread_in_%_of_r²SCAN's_distance": 0.2, "against_ZBL": "all stop the atoms closer together"}}, {"energy_eV": 3000, "distance_Å": {"r²SCAN": 0.554, "LDA": 0.553, "PBE0": 0.554, "ωB97M-V": 0.554, "Hartree–Fock": 0.555, "ZBL": 0.575, "Kr–C": 0.545, "Molière": 0.594}, "formulas'_errors_in_%_of_r²SCAN's_distance": {"ZBL": 3.8, "Kr–C": -1.6, "Molière": 7.2}, "of_the_methods_but_Hartree–Fock": {"spread_in_%_of_r²SCAN's_distance": 0.1, "against_ZBL": "all stop the atoms closer together"}}]}, "momentum_transfer_cross_section": {"about": "The classical scattering integral of 1 − cos θ over the impact area, at that energy in the centre-of-mass frame, by our own quadrature. A calculated curve counts only where it's positive, so the pair's attraction is left out. The nuclear stopping is the energy that the moving atom loses to one at rest, integrated over the impact area, and so is that area times half its loss in a head-on collision. It's for the elements' mean masses, and leaves out electronic stopping.", "values": [{"energy_eV": 100, "area_Å²": {"r²SCAN": 5.74, "LDA": 5.65, "PBE0": 5.75, "ωB97M-V": 5.77, "Hartree–Fock": 5.95, "MP2": 5.7, "CCSD(T)": 5.76, "ZBL": 6.18, "Kr–C": 5.1, "Molière": 5.47}, "formulas'_errors_in_%_of_r²SCAN's_area": {"ZBL": 7.7, "Kr–C": -11.2, "Molière": -4.8}, "nuclear_stopping": {"Te on Re": {"energy_in_the_laboratory_eV": 169, "eV_Å²": {"r²SCAN": 467.0, "ZBL": 503.0}}, "Re on Te": {"energy_in_the_laboratory_eV": 246, "eV_Å²": {"r²SCAN": 682.0, "ZBL": 734.0}}}}, {"energy_eV": 300, "area_Å²": {"r²SCAN": 3.74, "LDA": 3.7, "PBE0": 3.74, "ωB97M-V": 3.74, "Hartree–Fock": 3.79, "ZBL": 3.94, "Kr–C": 3.4, "Molière": 3.77}, "formulas'_errors_in_%_of_r²SCAN's_area": {"ZBL": 5.6, "Kr–C": -8.9, "Molière": 1.1}, "nuclear_stopping": {"Te on Re": {"energy_in_the_laboratory_eV": 506, "eV_Å²": {"r²SCAN": 911.0, "ZBL": 962.0}}, "Re on Te": {"energy_in_the_laboratory_eV": 738, "eV_Å²": {"r²SCAN": 1330.0, "ZBL": 1400.0}}}}, {"energy_eV": 1000, "area_Å²": {"r²SCAN": 2.14, "LDA": 2.13, "PBE0": 2.14, "ωB97M-V": 2.14, "Hartree–Fock": 2.15, "ZBL": 2.28, "Kr–C": 2.02, "Molière": 2.33}, "formulas'_errors_in_%_of_r²SCAN's_area": {"ZBL": 6.6, "Kr–C": -5.5, "Molière": 9.1}, "nuclear_stopping": {"Te on Re": {"energy_in_the_laboratory_eV": 1685, "eV_Å²": {"r²SCAN": 1740.0, "ZBL": 1850.0}}, "Re on Te": {"energy_in_the_laboratory_eV": 2459, "eV_Å²": {"r²SCAN": 2540.0, "ZBL": 2700.0}}}}, {"energy_eV": 3000, "area_Å²": {"r²SCAN": 1.2, "LDA": 1.2, "PBE0": 1.2, "ωB97M-V": 1.2, "Hartree–Fock": 1.21, "ZBL": 1.29, "Kr–C": 1.15, "Molière": 1.37}, "formulas'_errors_in_%_of_r²SCAN's_area": {"ZBL": 7.0, "Kr–C": -4.0, "Molière": 13.7}, "nuclear_stopping": {"Te on Re": {"energy_in_the_laboratory_eV": 5056, "eV_Å²": {"r²SCAN": 2940.0, "ZBL": 3140.0}}, "Re on Te": {"energy_in_the_laboratory_eV": 7378, "eV_Å²": {"r²SCAN": 4280.0, "ZBL": 4580.0}}}}]}, "electronic_states": {"about": "In r²SCAN. The screening is the energy as a share of the bare nuclei's repulsion. The spin is the excess of electrons with one spin over those with the other, or 2S. Where S² is well over S(S + 1), the determinant mixes several spin states, and its spin needn't be the true ground state's. Other methods' spins are given where their lowest configuration's differs. A dipole is positive if the second atom's end is. The next configuration's energy is over the lowest's, and is given only where one that was run lies within 1 eV. It has to differ in its numbers of σ, π, δ or φ electrons, or of doubly filled orbitals.", "values": [{"distance_Å": 0.4, "screening": 0.0601, "electrons": "43 σ, 52 π, 24 δ, 8 φ", "spin": 1, "S²": 0.76, "highest_filled_level_eV": -5.44, "dipole_D": 2.02, "next_configuration_eV": 0.78, "starts_tried": 13}, {"distance_Å": 0.45, "screening": 0.0468, "electrons": "44 σ, 52 π, 24 δ, 7 φ", "spin": 1, "S²": 1.16, "highest_filled_level_eV": -5.26, "dipole_D": 2.12, "next_configuration_eV": 0.72, "starts_tried": 20}, {"distance_Å": 0.5, "screening": 0.0372, "electrons": "45 σ, 52 π, 24 δ, 6 φ", "spin": 1, "S²": 1.75, "highest_filled_level_eV": -5.72, "dipole_D": 4.04, "spin_in_other_methods": {"LDA": 3, "PBE0": 3, "ωB97M-V": 3, "Hartree–Fock": 3}, "next_configuration_eV": 0.84, "starts_tried": 21}, {"distance_Å": 0.6, "screening": 0.0246, "electrons": "46 σ, 52 π, 24 δ, 5 φ", "spin": 1, "S²": 0.75, "highest_filled_level_eV": -3.55, "dipole_D": -0.79, "starts_tried": 12}, {"distance_Å": 0.7, "screening": 0.0164, "electrons": "46 σ, 53 π, 24 δ, 4 φ", "spin": 1, "S²": 0.76, "highest_filled_level_eV": -2.47, "dipole_D": -4.14, "starts_tried": 13}, {"distance_Å": 0.8, "screening": 0.0111, "electrons": "46 σ, 53 π, 24 δ, 4 φ", "spin": 1, "S²": 0.76, "highest_filled_level_eV": -3.07, "dipole_D": -3.69, "starts_tried": 13}, {"distance_Å": 0.9, "screening": 0.00772, "electrons": "46 σ, 53 π, 24 δ, 4 φ", "spin": 1, "S²": 0.76, "highest_filled_level_eV": -3.8, "dipole_D": -3.1, "next_configuration_eV": 0.59, "starts_tried": 10}, {"distance_Å": 1.0, "screening": 0.00547, "electrons": "46 σ, 53 π, 24 δ, 4 φ", "spin": 1, "S²": 0.76, "highest_filled_level_eV": -4.13, "dipole_D": -2.35, "spin_in_other_methods": {"Hartree–Fock": 3}, "next_configuration_eV": 0.4, "starts_tried": 9}, {"distance_Å": 1.1, "screening": 0.00389, "electrons": "46 σ, 53 π, 24 δ, 4 φ", "spin": 1, "S²": 0.76, "highest_filled_level_eV": -4.05, "dipole_D": -1.63, "spin_in_other_methods": {"Hartree–Fock": 3}, "next_configuration_eV": 0.73, "starts_tried": 10}, {"distance_Å": 1.2, "screening": 0.00278, "electrons": "46 σ, 53 π, 24 δ, 4 φ", "spin": 1, "S²": 0.76, "highest_filled_level_eV": -3.88, "dipole_D": -1.19, "spin_in_other_methods": {"Hartree–Fock": 3}, "starts_tried": 41}, {"distance_Å": 1.3, "screening": 0.00198, "electrons": "47 σ, 52 π, 24 δ, 4 φ", "spin": 1, "S²": 0.75, "highest_filled_level_eV": -3.85, "dipole_D": -1.95, "next_configuration_eV": 0.25, "starts_tried": 44}, {"distance_Å": 1.4, "screening": 0.0014, "electrons": "47 σ, 52 π, 24 δ, 4 φ", "spin": 1, "S²": 0.75, "highest_filled_level_eV": -4.47, "dipole_D": -1.35, "spin_in_other_methods": {"Hartree–Fock": 5}, "next_configuration_eV": 0.81, "starts_tried": 36}, {"distance_Å": 1.5, "screening": 0.000969, "electrons": "48 σ, 52 π, 23 δ, 4 φ", "spin": 1, "S²": 0.76, "highest_filled_level_eV": -4.72, "dipole_D": -0.21, "spin_in_other_methods": {"Hartree–Fock": 5}, "next_configuration_eV": 0.78, "starts_tried": 34}, {"distance_Å": 1.6, "screening": 0.00064, "electrons": "48 σ, 52 π, 23 δ, 4 φ", "spin": 1, "S²": 0.76, "highest_filled_level_eV": -4.34, "dipole_D": 0.05, "spin_in_other_methods": {"Hartree–Fock": 5}, "next_configuration_eV": 0.7, "starts_tried": 32}, {"distance_Å": 1.8, "screening": 0.000235, "electrons": "48 σ, 52 π, 23 δ, 4 φ", "spin": 1, "S²": 0.76, "highest_filled_level_eV": -3.95, "dipole_D": 0.26, "spin_in_other_methods": {"PBE0": 3, "ωB97M-V": 3, "Hartree–Fock": 5}, "next_configuration_eV": 0.1, "starts_tried": 42}, {"distance_Å": 2.0, "screening": 2.28e-05, "electrons": "47 σ, 54 π, 22 δ, 4 φ", "spin": 5, "S²": 8.78, "highest_filled_level_eV": -4.58, "dipole_D": 1.96, "spin_in_other_methods": {"LDA": 3, "PBE0": 3, "ωB97M-V": 3, "MP2": 3, "CCSD(T)": 3}, "next_configuration_eV": 0.06, "starts_tried": 38}, {"distance_Å": 2.2, "screening": -8.82e-05, "electrons": "47 σ, 54 π, 22 δ, 4 φ", "spin": 5, "S²": 8.79, "highest_filled_level_eV": -4.78, "dipole_D": 2.62, "spin_in_other_methods": {"LDA": 3}, "next_configuration_eV": 0.43, "starts_tried": 36}, {"distance_Å": 2.4, "screening": -0.000132, "electrons": "47 σ, 54 π, 22 δ, 4 φ", "spin": 5, "S²": 8.81, "highest_filled_level_eV": -4.96, "dipole_D": 3.29, "next_configuration_eV": 0.67, "starts_tried": 37}]}, "convergence_with_the_basis": [{"distance_Å": 0.6, "r²SCAN_eV": {"double_zeta": 2330.6, "triple_zeta": 2300.0, "quadruple_zeta": 2291.1}, "triple_over_quadruple_in_%": 0.4}, {"distance_Å": 1.0, "r²SCAN_eV": {"double_zeta": 313.2, "triple_zeta": 307.0, "quadruple_zeta": 304.8}, "triple_over_quadruple_in_%": 0.7}, {"distance_Å": 1.5, "r²SCAN_eV": {"double_zeta": 36.87, "triple_zeta": 36.28, "quadruple_zeta": 35.98}, "triple_over_quadruple_in_%": 0.9}, {"distance_Å": 1.8, "r²SCAN_eV": {"double_zeta": 7.589, "triple_zeta": 7.345, "quadruple_zeta": 7.239}, "triple_over_quadruple_in_%": 1.5}], "against_VASP": {"about": "How close VASP's PAW files can come. These are other runs than those above: r²SCAN without spin and with Fermi smearing of 0.3 eV, for the pair and its atoms, so that both codes treat spin and occupations alike. The values are free energies. VASP had its PBE-made files, a cubic box of 11 Å and the stated cutoff. Its error is against PySCF with all electrons, and includes those of its frozen cores, its overlapping spheres, its cutoff and its box, and that of PySCF's basis. The box's reached 3.5% in tests with Cs, at 3 eV. VASP's error is given as a percentage only where the all-electron repulsion is over 3 eV. A null is a run that didn't converge or finish, as VASP's may not where its spheres overlap far.", "values": [{"distance_Å": 1.1, "all_electrons_eV": 195.4, "VASP_eV": {"Te and Re at 400 eV": 68.71, "Te and Re_pv at 400 eV": 80.79, "Te_sv_GW and Re_sv_GW at 900 eV": 212.2}, "error_in_%": {"Te and Re at 400 eV": -64.8, "Te and Re_pv at 400 eV": -58.7, "Te_sv_GW and Re_sv_GW at 900 eV": 8.6}}, {"distance_Å": 1.2, "all_electrons_eV": 126.5, "VASP_eV": {"Te and Re at 400 eV": 54.07, "Te and Re_pv at 400 eV": 61.96, "Te_sv_GW and Re_sv_GW at 900 eV": 133.9}, "error_in_%": {"Te and Re at 400 eV": -57.3, "Te and Re_pv at 400 eV": -51.0, "Te_sv_GW and Re_sv_GW at 900 eV": 5.8}}, {"distance_Å": 1.3, "all_electrons_eV": 82.37, "VASP_eV": {"Te and Re at 400 eV": 42.37, "Te and Re_pv at 400 eV": 47.79, "Te_sv_GW and Re_sv_GW at 900 eV": 85.22}, "error_in_%": {"Te and Re at 400 eV": -48.6, "Te and Re_pv at 400 eV": -42.0, "Te_sv_GW and Re_sv_GW at 900 eV": 3.5}}, {"distance_Å": 1.4, "all_electrons_eV": 53.2, "VASP_eV": {"Te and Re at 400 eV": 32.37, "Te and Re_pv at 400 eV": 36.02, "Te_sv_GW and Re_sv_GW at 900 eV": 54.18}, "error_in_%": {"Te and Re at 400 eV": -39.2, "Te and Re_pv at 400 eV": -32.3, "Te_sv_GW and Re_sv_GW at 900 eV": 1.8}}, {"distance_Å": 1.5, "all_electrons_eV": 33.19, "VASP_eV": {"Te and Re at 400 eV": 23.13, "Te and Re_pv at 400 eV": 25.52, "Te_sv_GW and Re_sv_GW at 900 eV": 33.54}, "error_in_%": {"Te and Re at 400 eV": -30.3, "Te and Re_pv at 400 eV": -23.1, "Te_sv_GW and Re_sv_GW at 900 eV": 1.0}}, {"distance_Å": 1.6, "all_electrons_eV": 19.46, "VASP_eV": {"Te and Re at 400 eV": 14.89, "Te and Re_pv at 400 eV": 16.46, "Te_sv_GW and Re_sv_GW at 900 eV": 19.58}, "error_in_%": {"Te and Re at 400 eV": -23.5, "Te and Re_pv at 400 eV": -15.4, "Te_sv_GW and Re_sv_GW at 900 eV": 0.6}}, {"distance_Å": 1.8, "all_electrons_eV": 4.275, "VASP_eV": {"Te and Re at 400 eV": 3.31, "Te and Re_pv at 400 eV": 3.945, "Te_sv_GW and Re_sv_GW at 900 eV": 4.253}, "error_in_%": {"Te and Re at 400 eV": -22.6, "Te and Re_pv at 400 eV": -7.7, "Te_sv_GW and Re_sv_GW at 900 eV": -0.5}}, {"distance_Å": 2.0, "all_electrons_eV": -2.105, "VASP_eV": {"Te and Re at 400 eV": -2.365, "Te and Re_pv at 400 eV": -2.178, "Te_sv_GW and Re_sv_GW at 900 eV": -2.145}}, {"distance_Å": 2.2, "all_electrons_eV": -4.38, "VASP_eV": {"Te and Re at 400 eV": -4.46, "Te and Re_pv at 400 eV": -4.42, "Te_sv_GW and Re_sv_GW at 900 eV": -4.399}}, {"distance_Å": 2.4, "all_electrons_eV": -4.76, "VASP_eV": {"Te and Re at 400 eV": -4.772, "Te and Re_pv at 400 eV": -4.765, "Te_sv_GW and Re_sv_GW at 900 eV": -4.76}}]}, "run_times": ["a free atom's levels in PySCF, in r²SCAN and then Hartree–Fock, to choose its frozen core, 2 runs (1 atoms): 5 to 19 s each on 16 vCPUs (AMD EPYC).", "all-electron runs of a free atom in PySCF: a search of its configurations in r²SCAN, and then LDA, PBE0, ωB97M-V, Hartree–Fock, MP2 and CCSD(T), 2 runs (1 atoms): 67 to 233 s each on 16 vCPUs (AMD EPYC).", "all-electron runs of the pair at each distance in PySCF: a search of its configurations in r²SCAN, and then LDA, PBE0, ωB97M-V, Hartree–Fock, MP2 and CCSD(T) (2 atoms): 14,001 s on 32 vCPUs (AMD EPYC).", "a search of the pair's configurations, in all-electron Hartree–Fock in PySCF (2 atoms): 6,821 s on 32 vCPUs (AMD EPYC).", "all-electron runs of a free atom in PySCF, from each high-spin filling of its s and d orbitals: r²SCAN, LDA, PBE0, ωB97M-V, Hartree–Fock, MP2 and CCSD(T) (1 atoms): 267 s on 16 vCPUs (Intel Xeon).", "all-electron r²SCAN single points without spin in PySCF, of the pair and its atoms (2 atoms): 456 s on 16 vCPUs (Intel Xeon)."]}